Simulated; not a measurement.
{"property": "adsorption energy", "adsorbate": "TiCl4", "adsorbate_name": "titanium tetrachloride", "adsorbate_formula": "Cl4Ti", "surface": "bare bixbyite In₂O₃(111)", "series": ["Adsorption of compounds of Ti on bare bixbyite In₂O₃(111), changing the ligands", "Adsorption of the compounds MCl4 on bare bixbyite In₂O₃(111), changing the central atom M", "Adsorption of TiCl4 on bare oxides, changing the oxide", "Adsorption of TiCl4 on bixbyite In₂O₃(111), changing how the surface is ended"], "definition": "The energy of the slab with one adsorbate, less those of the relaxed clean slab and the free adsorbate, so that a negative one means binding. It has no zero-point, thermal or spin–orbit term.", "method": "Plane-wave PAW DFT, with a dipole correction and Gaussian smearing of 0.01 eV, extrapolated to none. r²SCAN+rVV10 relaxed the slabs at a cutoff of 570 eV with the Γ point. rev-vdW-DF2, RPBE-D3, HSE06-D3 and ωB97M-V are self-consistent single points on those structures, at 510 eV (570 for ωB97M-V). D3 is the dftd3 library's, with zero damping for RPBE and Becke–Johnson damping for HSE06. The free adsorbate is in a box, at Γ. The DFT code's cutoffs are the middle of a smooth edge, and its single points have its search for lower electronic states. The slab's runs have no spin, and that with the adsorbate was tested for a magnetic state.", "slab": "The slab was cut from the bulk crystal, with 3 trilayers, of which the lowest is held. Its back is bare and relaxed. Its cell has 72 O and 48 In, and one adsorbate on one side, which is 0.56 per nm².", "search": "The learned potential PET-MAD with D3 and another learned potential proposed poses from 208 starts and 48 further moves. DFT took a few steps in 12 trials, and went on to relax 5. The search was for the whole molecule, and didn't look for its reactions, whose products may lie much lower. Starts were put in contact, so a barrier may lie between the gas and a structure here.", "known_errors": "Against 25 measured energies of small molecules on bare MgO, TiO₂ and ZnO, r²SCAN+rVV10 passed our check. It missed them by 0.12 eV on average (20% of their mean), always binding too strongly, and changes between like cases by 0.08 eV (23%). The other methods' errors in the energies were 9% in rev-vdW-DF2, 17% in RPBE-D3, 24% in HSE06-D3 and 19% in ωB97M-V. None of those adsorbates had Cl or Ti, so this case counts as unchecked. In 76 adsorptions of molecules on silicon and, less often, its oxide and nitride, mostly weak ones, the mean differences from our values corrected to CCSD(T) were 8% (0.05 eV) for r²SCAN+rVV10, 10% for rev-vdW-DF2, 12% for ωB97M-V, 15% for RPBE-D3 and 17% for HSE06-D3. In 70 random cases, two searches that were at least as thorough as this one differed by over 0.05 eV in five (by up to 1.2 eV, or about 50%), and in a sixth only one of them found a minimum with the molecule whole. So a lower structure is missed in a few per cent or more. In 25 cases, 1.3 to 2 times the area moved the energy by 0.02 eV on average (1%), and 0.19 at most. In 27 cases on nine crystalline faces, a slab half as thick again moved it by 0.01 eV on average (1%) and 0.08 at most, but on rutile TiO₂(110) the thickness moved it by up to 0.3 eV (12%).", "doubts": ["Some of these results are doubtful; see the notes after them."], "adsorption_energy_eV": {"r²SCAN+rVV10": -2.5, "rev-vdW-DF2": -1.95, "RPBE-D3": -1.86, "HSE06-D3": -2.76, "ωB97M-V": -2.69}, "agreement": "The 5 functionals agree on the sign. They span 0.90 eV, or 36% of r²SCAN+rVV10's value.", "lower_product_from_another_start": {"about": "So in r²SCAN+rVV10 the whole adsorbate is at best metastable. The barrier to this wasn't calculated and may be high, and other products may lie lower.", "binding": "It is split into Cl3Ti (bonded to the surface's In and O) and Cl (bonded to the surface's In). Within the adsorbate 1 Ti–Cl bond opened. Within the slab 1 In–O bond opened.", "energy_from_the_same_zero_eV": {"r²SCAN+rVV10": -3.2, "rev-vdW-DF2": -2.55, "RPBE-D3": -2.42, "HSE06-D3": -3.43, "ωB97M-V": -3.35}}, "in_r²SCAN+rVV10": {"geometry": {"about": "A bond here is a distance within 0.4 Å of the sum of two covalent radii, or 0.3 Å with H.", "binding": "Its Ti is bonded to 1 O of the surface; 2 of its Cl are each bonded to 1 In of the surface. Within the slab 1 In–O bond opened.", "bonds_to_the_surface": {"adsorbate Ti (which had bonds to 4 Cl) to surface O (which had bonds to 3 In)": {"ang": [1.75], "bond_index_ICOBI": [1.28]}, "adsorbate Cl (which had bonds to 1 Ti) to surface In (which had bonds to 5 O)": {"ang": [2.64, 2.69], "bond_index_ICOBI": [0.38, 0.38]}}, "height_of_its_lowest_Cl_over_the_outermost_O_ang": 0.93, "its_most_changed_bonds_free_and_adsorbed_ang": {"Ti–Cl": [[2.172, 2.752], [2.172, 2.404], [2.172, 2.204], [2.172, 2.197]]}, "largest_move_in_the_slab_but_for_H_ang": {"O": 0.75}, "shortest_distance_to_its_periodic_images_ang": 9.9}, "parts_of_the_energy_eV": {"straining_the_slab": 2.24, "straining_the_adsorbate": 3.35, "joining_the_two_in_those_shapes": -8.09}, "rVV10's_term_within_the_whole_eV": -0.5, "bader_charges_e": {"net_on_the_adsorbate's_atoms": -0.28, "at_its_closest_bonds_before_and_after": {"adsorbate Ti (which had bonds to 4 Cl)": [2.03, 2.1], "surface O (which had bonds to 3 In)": [-1.24, -1.15], "adsorbate Cl (which had bonds to 1 Ti)": [-0.51, -0.68], "surface In (which had bonds to 5 O)": [1.89, 1.93]}}, "dipole_of_the_free_adsorbate_debye": 0.0, "shift_of_the_vacuum_level_on_adsorption_eV": 0.55, "vibrations": {"about": "Harmonic and unscaled. The slab is fixed but for atoms bonded to the adsorbate (unless 6.5 or more times as heavy as their partner), so some modes are partly the slab's. The zero-point change is with all of it fixed. The adsorbed list has only modes with over 12% of their kinetic energy on the adsorbate, so it may lack the Ti–O stretching against the surface, in which mostly the slab's lighter atom moves. Modes against the surface are rough, and those under 100 cm⁻¹ aren't listed.", "free_per_cm": [505, 502, 502, 384, 133, 133, 133, 113, 113], "adsorbed_per_cm": [753, 467, 432, 362, 305, 270, 227, 202, 186, 179, 174, 152, 144, 139, 116, 104], "change_of_zero_point_energy_on_adsorption_eV": 0.03}, "other_relaxed_structures": [{"binding": "Its Ti is bonded to 2 O of the surface; 3 of its Cl are each bonded to 1 In of the surface.", "closest_bonds": ["adsorbate Ti (which had bonds to 4 Cl) to surface O (which had bonds to 3 In), 1.81 Å", "adsorbate Ti (which had bonds to 4 Cl) to surface O (which had bonds to 4 In), 2.29 Å"], "energy_from_the_same_zero_eV": -2.21}], "structure": {"about": "In Å, from the slab's nearest atom, with z along the outward normal.", "cell_ang": [[14.324, 0.0, 0.0], [-7.162, 12.405, 0.0], [0.0, 0.0, 29.0]], "adsorbate": ["Ti -0.91 -0.56 1.39", "Cl -2.85 -1.93 1.04", "Cl -2.89 1.20 0.63", "Cl 0.32 -2.25 2.08", "Cl -0.65 0.84 3.07"], "nearest_atoms_of_the_slab": ["O 0.00 0.00 0.00", "In -1.15 1.48 -1.34", "In -2.78 -2.04 -1.65", "In -4.85 1.32 -1.47", "O -2.98 2.04 -2.22", "O -0.97 -2.97 -1.07", "O -1.12 3.57 -0.85", "O -5.02 3.41 -0.93", "O 2.08 -2.81 -0.85", "O -4.49 -0.86 -1.91", "In 0.49 -1.65 -1.66", "In -3.07 4.16 -1.32", "O -3.30 -4.19 -1.81", "O -1.30 -0.45 -2.27", "In 2.42 1.35 -1.37"]}}, "orbital_levels_from_the_vacuum_eV": {"about": "A thin slab's edges differ from a thick crystal's, and may be those of either face. An empty level within 1.2 eV of the vacuum is left out.", "r²SCAN+rVV10": {"clean_slab_over_the_whole_zone": {"highest_filled": -6.5, "lowest_empty": -5.09}, "free_adsorbate": {"highest_filled": -8.6, "lowest_empty": -4.53}, "with_the_adsorbate_on_the_mesh": {"highest_filled": -7.05, "lowest_empty": -5.6, "shares_of_those_on_the_adsorbate": [0.0, 0.01]}}, "HSE06": {"clean_slab_over_the_whole_zone": {"highest_filled": -7.18, "lowest_empty": -4.79}, "free_adsorbate": {"highest_filled": -9.23, "lowest_empty": -4.11}, "with_the_adsorbate_on_the_mesh": {"highest_filled": -7.77, "lowest_empty": -5.34, "shares_of_those_on_the_adsorbate": [0.0, 0.01]}}}, "notes_on_the_results": {"doubts": ["It counts as whole, but has 1 Ti–Cl bond stretched by over 18%, and so has gone part of the way to a reaction."]}, "runs_below": "They are those on the slab with its adsorbate, and any that ran out of memory. The references' had like inputs, and are left out with their warnings. The first steps were stopped after six on purpose, which the DFT code can call a failure.", "run_times": ["relaxations with a learned potential, and not DFT (125 atoms): 24 s on one shared H100.", "search for poses with the learned potential PET-MAD-S 1.6.0 and D3 (125 atoms): 1,471 s on 16 vCPUs (AMD EPYC).", "r²SCAN+rVV10 first steps from several poses in the DFT code, 4 runs (125 atoms): 242 to 430 s each on 8 vCPUs (AMD EPYC).", "r²SCAN+rVV10 relaxation, 4 runs (125 atoms): 141 to 245 s each on 8 vCPUs (AMD EPYC).", "r²SCAN+rVV10 forces at displaced structures, for vibrations, in the DFT code (125 atoms): 2,215 s on 8 vCPUs (AMD EPYC).", "r²SCAN+rVV10 single point, 3 runs (125 atoms): 115 to 232 s each on 16 vCPUs (AMD EPYC).", "rev-vdW-DF2 and RPBE single points, 2 runs (125 atoms): 85 to 88 s each on 8 vCPUs (AMD EPYC).", "HSE06 single point, 2 runs (125 atoms): 16 to 21 s each on one H200.", "ωB97M-V single point, 2 runs (125 atoms): 26 to 27 s each on one H200."]}